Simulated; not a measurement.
{"property": "core-level binding energies and their shifts (XPS)", "surface": "β-Si₃N₄(0001) with 6.0 NH₂ and 6.0 NH per nm²", "species": "ZnEt2 (diethylzinc), adsorbed whole. Its Zn is bonded to 1 N of the surface.", "structure_from": "r²SCAN+rVV10 in our DFT code relaxed it, after a search with a learned potential. It's the lowest structure found in which the adsorbate stays whole, and its reactions, which may lead lower, weren't searched for. In that functional it lies at -0.75 eV from the clean slab and the free adsorbate.", "series": ["Core levels after adsorption of ZnEt2 on NHx-ended nitrides, changing the nitride", "Core levels after adsorption of ZnEt2 on NHx-ended silicon nitride, changing its form and face", "Core levels after adsorption of ZnEt2 on the metals, nitrides and oxides that meet in selective deposition, changing the surface", "Core levels after adsorption of ZnEt2 on β-Si₃N₄(0001), changing how the surface is ended"], "slab": "The slab was cut from the bulk crystal, with five atomic planes. Its lowest layers are held at the bulk's places, and their cut bonds are capped with H. Its top was annealed with the learned potential PET-MAD-S 1.6, and r²SCAN+rVV10 then chose among several forms. Here its cell has 45 Si, 69 N, 55 H, Zn and 4 C in all, on 1.50 nm², which makes 0.67 of the added species per nm². The crystal's own narrow channels run straight through the slab, to its held back.", "definition": "A binding energy is the energy that takes one electron out of that atom's core shell, with the other electrons relaxed and the nuclei held, as in the main line of an X-ray photoelectron spectrum (XPS). It counts from the clean face's vacuum level, with the substrate's own lines held where they are on the clean face, as spectra are aligned in practice. A measured spectrum counts from the sample's Fermi level, and so lies several eV lower, so it's the distances between the lines here, the substrate's included, that compare with one. A shift is this line less the other, so that a positive one is a higher binding energy. Its initial-state part is the change in the depth of the shell's Kohn–Sham level without a hole, and its final-state part is the rest, which is negative where the hole is better screened. Satellites, multiplets and vibrations are left out.", "method": "Plane-wave PAW DFT in VASP 6.6.1, in r²SCAN, HSE06 and PBEsol, all on that one structure, with a cutoff of 450 eV, real-space projectors, Gaussian smearing of 0.05 eV, the Γ point, and the Coulomb kernel cut off across the vacuum. The PAW files are Si_GW, N_GW, H, Zn and C. Each energy is the difference of two self-consistent total energies, with and without the hole (ΔSCF). The hole is spherical and has no spin, and the rest of the core is frozen. The runs have no spin. The electron leaves the slab. Our own classical correction turns the thin slab, with a hole in every cell, into a thick solid with one hole. It treats the hole as a charge in a layered dielectric (after Komsa and Pasquarello, Phys. Rev. Lett. 110, 095505, 2013), whose permittivity is the slab's own answer to a field in r²SCAN. With a hole the bands' fillings are held, with few or no empty bands, so VASP's warnings of too few bands and of their order are expected. The energy is minimised until a step gains under 3 meV, or for at most 16 steps (twice, if those still gain over 30), in PBEsol from the ground state's orbitals, and then in each other functional from the last one's. That aims at the state which grows out of the ground state, though where the hole pulls an empty level down, electrons can drift into it. Charges are Bader's, from critic2, and count the hole's own. They're only a rough guide to a shift, since a hole makes its atom's basin swell, and the border between two atoms of one element moves easily. So a species' gain of Bader electrons overstates what the hole draws from the slab, most of all where its atom is bonded to the surface. A bond here is a distance within about 0.4 Å of the sum of two covalent radii.", "scale": "The calculation gives only differences, so each functional is made to match one measured line of each element, which no shift depends on: Zn 2p3/2 at 1021.8 eV from the Fermi level in zinc (as given by the X-Ray Data Booklet), with HSE06 made to match r²SCAN on ZnMe2 gas instead; C 1s at 290.84 eV in CH4 gas (as given by Wang and Chong, 2025); N 1s at 405.52 eV in NH3 gas (as given by Jana and Herbert, 2023); Si 2p3/2 at 107.1 eV in SiH4 gas (our estimate from the 107.3 eV that Ozaki et al., 2016 give for Si 2p, which we take for the doublet's centre). ", "known_errors": "Our lab check was on OH, water and small molecules on oxides, half of them on TiO₂. r²SCAN missed 14 measured shifts between two lines of one element in one sample by 0.30 eV on average, or 11% of their mean size (HSE06 by 0.31 eV and PBEsol by 0.29 eV), and by 1.1 at most, and had the right sign in 14 of the 14 of 0.2 eV or more. It missed 4 distances between lines of unlike elements by 0.34 eV on average, or 0.16% (HSE06 by 0.26 eV and PBEsol by 0.53 eV), and by 0.5 at most. That met our own marks. It had no case like this one, with such a species on this sort of substrate, so these values' errors may be larger. The scale of Zn is set in a metallic crystal, and carries over to other materials less well. On such scales r²SCAN's binding energies of gases were off from measurements by -0.1 to +0.1 eV for Sn, -1.2 to -0.3 eV for Ti, -1.1 to -0.3 eV for Cr, +0.3 to +0.4 eV for Fe and +0.2 to +0.9 eV for Co (at most 0.3%), and no other element was tested. A distance between such a line and another element's has that error too, and shifts between like compounds should be surer. On the molecules by which we chose the PAW files, r²SCAN's shifts differed on average from those of all-electron PySCF, whose whole core relaxes, by 0.14 eV for Zn (6%; 3 molecules; 0.29 eV in the final-state part alone), 0.05 eV for C (1%; 10 molecules; 0.03 eV in the final-state part alone), 0.04 eV for N (1%; 8 molecules; 0.02 eV in the final-state part alone) and 0.18 eV for Si (7%; 6 molecules; 0.11 eV in the final-state part alone). In tests on a few insulators and semiconductors, a line moved by 0.03 eV on average and 0.16 at most with the holes twice as far apart, at the same coverage (21 holes, in PBEsol); by 0.03 eV on average and 0.10 at most with a thicker slab (9 holes, in PBEsol); by 0.01 eV on average and 0.08 at most with a finer k-mesh (15 holes, in PBEsol); by 0.03 eV on average and 0.13 at most with a cutoff of 600 eV and exact projectors (9 holes, in r²SCAN). Between our thin slabs of one compound, the distance of the substrate's own lines from each other varies by up to about 0.4 eV (0.7 in SrTiO₃). No shift of a surface species from a free molecule was checked against measurements, and such a one also has the error of the face's vacuum level. The lines are for this coverage, and include the field of the species in the other cells. In three PBEsol tests outside metals, a quarter of the coverage moved a line by 0.14 to 0.37 eV, or 14 to 27% of the species' change to the vacuum level. A line also depends on its structure: bonds 0.02 Å shorter moved one molecule's Hf 4f by 0.22 eV.", "substrate": {"about": "Its own lines are of a hole on one atom near the clean slab's middle, which is only 4 Å under its outermost atoms, moved by their initial-state shifts to the mean of that element's atoms there.", "binding_energy_eV": {"Si 2p3/2": {"r²SCAN": 104.67, "HSE06": 104.68, "PBEsol": 104.55}, "N 1s": {"r²SCAN": 400.42, "HSE06": 400.44, "PBEsol": 400.55}}, "standard_deviation_of_those_atoms'_levels_in_r²SCAN_eV": {"Si": 0.05, "N": 0.1}, "electronic_permittivity_in_the_slab's_middle_in_r²SCAN": 4.1, "change_of_the_vacuum_level_from_the_clean_face's_in_r²SCAN_eV": 0.71}, "lines": [{"line": "Zn 2p3/2", "atom": "Zn1", "which_is": "Zn in ZnEt2, bonded to 2 C, and to N of the surface", "atoms_like_it_with_itself": 1, "bond_lengths_ang": {"C": [1.97, 1.98], "surface N": [2.21]}, "height_over_the_clean_face's_outermost_heavy_atom_ang": 2.0, "binding_energy_eV": {"r²SCAN": 1025.39, "HSE06": 1025.38, "PBEsol": 1025.32}, "shifts": [{"from": "free ZnEt2's Zn bonded to 2 C", "eV": {"r²SCAN": -3.03, "HSE06": -3.03, "PBEsol": -3.05}, "initial-state_part_in_r²SCAN_eV": -1.88, "final-state_part_in_r²SCAN_eV": -1.15}], "in_r²SCAN": {"bader_charge_without_and_with_the_hole_e": [0.82, 1.37], "species'_gain_of_bader_electrons_with_the_hole": 0.13, "correction_for_the_hole's_images_already_included_eV": 2.4}}, {"line": "C 1s", "atom": "C2", "which_is": "C in ZnEt2, bonded to 2 H, C and Zn", "atoms_like_it_with_itself": 2, "bond_lengths_ang": {"H": [1.1, 1.1], "C": [1.54], "Zn": [1.97]}, "height_over_the_clean_face's_outermost_heavy_atom_ang": 2.4, "binding_energy_eV": {"r²SCAN": 287.23, "HSE06": 287.23, "PBEsol": 287.37}, "shifts": [{"from": "free ZnEt2's C bonded to 2 H, C and Zn", "eV": {"r²SCAN": -2.22, "HSE06": -2.23, "PBEsol": -2.24}, "initial-state_part_in_r²SCAN_eV": -1.23, "final-state_part_in_r²SCAN_eV": -0.99}], "in_r²SCAN": {"bader_charge_without_and_with_the_hole_e": [-0.3, -1.12], "species'_gain_of_bader_electrons_with_the_hole": 0.1, "range_of_the_like_atoms'_initial-state_shifts_from_this_one_eV": [0.0, 0.09], "correction_for_the_hole's_images_already_included_eV": 2.46}}, {"line": "C 1s", "atom": "C3", "which_is": "C in ZnEt2, bonded to 3 H and C", "atoms_like_it_with_itself": 2, "bond_lengths_ang": {"H": [1.09, 1.1, 1.1], "C": [1.54]}, "height_over_the_clean_face's_outermost_heavy_atom_ang": 3.0, "binding_energy_eV": {"r²SCAN": 288.59, "HSE06": 288.59, "PBEsol": 288.61}, "shifts": [{"from": "free ZnEt2's C bonded to 3 H and C", "eV": {"r²SCAN": -1.78, "HSE06": -1.78, "PBEsol": -1.8}, "initial-state_part_in_r²SCAN_eV": -0.82, "final-state_part_in_r²SCAN_eV": -0.96}], "in_r²SCAN": {"bader_charge_without_and_with_the_hole_e": [0.0, -1.05], "species'_gain_of_bader_electrons_with_the_hole": 0.07, "correction_for_the_hole's_images_already_included_eV": 2.53}}, {"line": "N 1s", "atom": "N4", "which_is": "surface N bonded to 2 H and Si, and to Zn of the species", "atoms_like_it_with_itself": 1, "bond_lengths_ang": {"H": [1.02, 1.02], "Si": [1.76], "species Zn": [2.21]}, "height_over_the_clean_face's_outermost_heavy_atom_ang": 0.0, "binding_energy_eV": {"r²SCAN": 402.38, "HSE06": 402.39, "PBEsol": 402.36}, "shifts": [{"from": "the substrate's own line", "eV": {"r²SCAN": 1.96, "HSE06": 1.96, "PBEsol": 1.81}, "initial-state_part_in_r²SCAN_eV": 1.27, "final-state_part_in_r²SCAN_eV": 0.69}], "in_r²SCAN": {"bader_charge_without_and_with_the_hole_e": [-1.59, -1.43], "correction_for_the_hole's_images_already_included_eV": 2.15}}], "agreement_of_the_functionals": {"shifts_whose_sign_they_agree_on": 4, "shifts_whose_sign_they_disagree_on": 0, "their_mean_span": "0.05 eV, or 2% of the shifts' mean size"}, "clean_face's_top_atoms'_binding_energies_in_r²SCAN_eV": ["N bonded to 2 H and Si, 0.0 Å deep: 402.16", "N bonded to H and 2 Si, 1.5 Å deep: 400.95", "N bonded to 3 Si, 1.2 Å deep: 400.59", "N bonded to 3 Si, 2.9 Å deep: 400.64"], "structure": {"about": "In Å, with z along the outward normal. The atoms with lines are numbered, and the rest of the species and the slab's nearest atoms follow.", "cell_ang": [[13.158, 0.0, 0.0], [-6.579, 11.395, 0.0], [0.0, 0.0, 23.0]], "atoms": ["Zn1 0.00 0.00 0.00", "C2 -1.89 0.21 0.49", "C3 -2.42 -1.14 1.01", "N4 0.00 -1.08 -1.93", "C 2.32 -1.61 0.65", "C 1.93 -0.15 0.41", "H 3.39 -1.73 0.87", "H 1.77 -2.04 1.49", "H 2.12 -2.25 -0.22", "H 2.53 0.25 -0.42", "H 2.20 0.45 1.28", "H -1.89 -1.46 1.92", "H -3.48 -1.11 1.26", "H -2.29 -1.94 0.28", "H -2.51 0.53 -0.36", "H -2.04 0.97 1.26", "H 0.98 -1.37 -1.93", "H -0.52 -1.96 -1.93", "Si -0.40 -0.18 -3.39", "H 1.95 2.22 -1.10", "H -1.40 2.31 -1.11", "H -3.24 -1.03 -1.79", "H 4.43 -0.20 -1.60", "H 2.76 -0.46 -2.60", "H -2.43 0.69 -2.76", "H -4.66 -1.55 -1.10", "N 2.39 2.53 -1.95", "H 5.25 -1.55 -1.16", "N -1.80 2.69 -1.96", "N 0.26 1.39 -3.21", "N -2.09 0.00 -3.43", "H 1.00 -3.56 -2.78", "N 0.24 -3.49 -3.46", "N 0.02 -1.03 -4.84", "N -4.21 -1.27 -1.96", "H 3.37 2.75 -1.81", "N 2.64 0.07 -3.45", "N 4.81 -1.08 -1.93", "H -2.48 -4.17 -1.82", "H -2.46 3.42 -1.78"]}, "run_times": ["the ground state of a slab in VASP, in PBEsol and then r²SCAN and then HSE06, with its answer to a field (174 atoms): 1,280 s on 16 vCPUs (Intel Xeon).", "a core hole of a slab in VASP, in PBEsol and then r²SCAN and then HSE06, 4 runs (174 atoms): 656 to 1,029 s each on 16 vCPUs (AMD EPYC, Intel Xeon)."]}